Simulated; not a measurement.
{"formula": "Rb2LiFeF6", "space_group": "Fm-3m", "property": "effective masses", "method": {"name": "r²SCAN+U without spin–orbit coupling or phonons, as the bare bands' conductivity masses, averaged over each edge's carriers at 300 K", "program": "The DFT code and BoltzTraP2 26.3.1"}, "notes": ["The distance to the next band is the least at one k-point, among the states within 0.1 eV of the edge.", "The masses are averaged over magnetic domains.", "The moments are held in their order, which a real crystal may have lost at 300 K. Another order, even of nearly the same energy, can halve or double a heavy mass.", "Values are capped at 50 mₑ. A heavier mass is only rough, and the interpolation's noise can make it far too light.", "These masses can depend strongly on the U, and with the same U two codes differed by a quarter in one of our tests. Real carriers in such a crystal may hop as small polarons, which are left out.", "The remaining notes are on the crystal's structure and ground state.", "In our tests on five chlorides and bromides, the gap in r²SCAN with a U was up to 1.5 eV too narrow. We have tested no fluoride, whose gap may be several eV too narrow.", "r²SCAN+U can choose the wrong magnetic order, or give one to a crystal that really has none."], "caution": "Some of these results are doubtful; see the notes after them.", "structure": {"cell": {"a": 8.202}, "sites": [["Rb", "8c", 0.25, 0.25, 0.25], ["Li", "4a", 0, 0, 0], ["Fe", "4b", 0.5, 0.5, 0.5], ["F", "24e", 0.2614, 0, 0]], "relaxed_in": "r²SCAN+U (U = 2.5 eV on Fe)", "starting_structure": "a calculated one from the Materials Cloud three-dimensional crystals database, as copied in the data set Massive Atomic Diversity"}, "values": {"electron_mass_mₑ": "over 50", "electron_density_of_states_mass_mₑ": 30, "effective_density_of_conduction_states_at_300_K_per_cm3": 4e+21, "distance_to_the_next_conduction_band_of_its_spin_eV": 0.0, "hole_mass_mₑ": 3.3, "hole_density_of_states_mass_mₑ": 4.8, "effective_density_of_valence_states_at_300_K_per_cm3": 2.6e+20, "distance_to_the_next_valence_band_of_its_spin_eV": 0.16}, "ground_state": {"method": "r²SCAN+U", "program": "dft", "energy_above_hull_meV_per_atom": 0, "magnetic_order": "antiferromagnetic"}, "notes_on_the_results": {"notes": ["Electrons: 80 mₑ in all directions. Their density-of-states mass, with all bands and valleys, is 29.5 mₑ. At the edge's own wavevector, the next band of its spin lies 0.05 eV higher. Among the states within 0.1 eV of the edge, that vertical distance falls to zero.", "The magnetic cell is twice as large as the crystal's primitive cell. That folds the bands, so the next band can be the same one, brought from another wavevector.", "The interpolation failed our checks on a uniform k-mesh of 245 points, so these masses are from one of 490, with any finer points near the band edges."], "on_the_method": {"known_error": "We have no test on magnets or on bands as narrow as its electrons' and holes', whose masses depend strongly on the functional and the U, and whose real carriers often hop as small polarons."}}, "run_times": {"this_property": ["r²SCAN+U single point with band energies, 11 runs (20 atoms, 216 k-points, spin-polarised): from 9 s (bands at 2 k-points) to 51 s (bands at 320 k-points) on 16 vCPUs (AMD EPYC), summing to 5.0 min.", "BoltzTraP2, band interpolation and Boltzmann transport, 2 runs (20 atoms, 10 bands): 5 s (102 irreducible k-points) and 8 s (408 irreducible k-points) on 4 vCPUs (AMD EPYC).", "Together these used 81 vCPU-minutes."]}}